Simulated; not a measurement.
{"formula": "Cu3NbS4", "space_group": "P-43m", "property": "point defect", "of": {"defect": "interstitial Cu"}, "method": {"name": "DD-RSH-CAM supercell at one k-point, with the atoms held where r²SCAN left them after a search in PBEsol, and corrected for its size", "program": "VASP 6.6.1, with our DFT code for the band gap and the permittivities, and pydefect 0.10.1 for the correction", "known_error": "This sort of defect wasn't checked systematically, but donors' levels deeper than 0.1 eV were 0.4 eV from measured ones on average, and anion vacancies' 0.2 eV."}, "notes": ["Charges from +3 to −1 were calculated, in a supercell of 48 atoms whose images lie 9.5 Å apart. There, at one mean-value k-point, away from Γ, VASP relaxed nine defect structures with PBEsol, and then, with r²SCAN, the best at each charge that the defect held. A relaxation stops, often at its first step in the second functional, once it is predicted to gain under 4 meV more in the first or 8 meV in the second, and that gain is counted. One that runs out of steps may have up to 50 meV left. The size correction (after Kumagai and Oba) uses a static permittivity of 6.4.", "Where Cu has a partly filled d or f shell, its levels are less sure, since its structures and spins are r²SCAN's, and a hybrid too can misplace such a shell.", "Each charge's spin was chosen in PBEsol, at a k-point that splits degenerate levels, so a higher one may be the true one. Only its likeliest places were calculated, so a lower one may have been missed. Only the nearest neighbours are listed, so longer bonds may be left out.", "The remaining notes are on the crystal's structure and ground state.", "r²SCAN puts Cu's and Ag's filled d levels too high, so such a compound's gap is typically 0.6 to 1.1 eV too narrow, and can close."], "caution": "Some of these results are doubtful; see the notes after them.", "values": {"host_band_gap_eV": 3.22, "stable_charges": [1, 0], "further_charges_may_be_stable": true, "transition_levels": [{"charges": "+1/0", "above_valence_band_eV": 2.55, "below_conduction_band_eV": 0.68}]}, "structure": {"cell": {"a": 5.485}, "sites": [["Cu", "3c", 0, 0.5, 0.5], ["Nb", "1b", 0.5, 0.5, 0.5], ["S", "4e", 0.2568, 0.2568, 0.2568]], "relaxed_in": "r²SCAN", "starting_structure": "a measured one from the Crystallography Open Database"}, "ground_state": {"method": "r²SCAN", "program": "our DFT code", "energy_above_hull_meV_per_atom": 0, "magnetic_order": "none"}, "notes_on_the_results": {"notes": ["VASP then ran DD-RSH-CAM on three of the defect's structures and on the perfect cell, with the atoms held. Those are the states that were stable in r²SCAN or might become so, and the hybrid hasn't tested any other charge. The valence-band top is the perfect cell's highest level, moved by r²SCAN's step from its k-point to the true top, and the gap of 3.2 eV is DD-RSH-CAM's by our DFT code. DD-RSH-CAM's share of exact exchange falls from 100% at short range to 16% at long range, which is the inverse of the crystal's electronic permittivity, and is half way between at 0.4 Å. Where a band edge is made of d levels whose shell isn't full, DD-RSH-CAM's gap can be far too wide: by 1 to 3 eV in the monoxides from MnO to NiO (Liu et al., 2020, J. Phys.: Condens. Matter 32, 015502). In our tests it is 0.7 eV too wide in TiO₂, whose shell is empty, and in LiCoO₂, whose cobalt has no moment, it is 6.5 eV where HSE06 gives 4.2. In our tests DD-RSH-CAM gives Cu₂O its measured gap, but makes those of CuCl, CuBr and CuI 0.5 to 0.8 eV too wide.", "A charge of −1 isn't counted, since its last carriers may belong to the host, and stay near the defect only in so small a cell. But it may be a real state of the defect.", "As the Fermi level rises through the gap, the defect's charge seems to go from +1 to 0, then −1. (+1/0) lies 2.55 eV above the valence-band top and 0.68 eV below the conduction-band bottom. (0/−1) isn't settled, and came out 3.08 eV above the valence-band top and 0.15 eV below the conduction-band bottom.", "Counting from the valence-band top, the study from r²SCAN's energies, in HSE06's gap of 2.6 eV, has (+1/0) at 2.00 eV. That puts (+1/0) 0.63 eV below HSE06's conduction-band bottom.", "At a charge of +1, it has 3 S at 2.35 Å and 3 Cu at 2.72 Å. At a charge of 0, with one unpaired electron and 56% of the atoms' spin on three Nb, it has 3 S at 2.36 Å and 3 Cu at 2.71 Å. At a charge of −1, it has 3 S at 2.36 to 2.42 Å and 3 Cu at 2.66 Å."]}, "run_times": {"this_property": ["Our DFT code, r²SCAN DFPT permittivity and Born charges with their ground state (8 atoms, 5×5×5 k-mesh, further k-points of its own for the field's response): 14 s on 4 vCPUs (AMD EPYC).", "Our DFT code, RPA@r²SCAN dielectric matrix at one q-point with its ground state (8 atoms, 4 k-points, 688 empty bands, 150 eV screening cutoff): 9 s on 16 vCPUs (AMD EPYC).", "Our DFT code, DD-RSH-CAM single point (8 atoms, 54 k-points): 27 s on 16 vCPUs (AMD EPYC).", "Our DFT code, DD-RSH-CAM's screened stand-in single point with band energies (8 atoms, 54 k-points, bands at 5 k-points): 50 s on 16 vCPUs (AMD EPYC).", "Our DFT code, r²SCAN single point (8 atoms, 54 k-points): 7 s on 4 vCPUs (AMD EPYC).", "Our DFT code, HSE06 single point with band energies (8 atoms, 54 k-points, bands at 5 k-points): 41 s on 16 vCPUs (AMD EPYC).", "Our DFT code, r²SCAN single point with band energies (8 atoms, 108 k-points, bands at 4 k-points): 8 s on 4 vCPUs (AMD EPYC).", "Our DFT code, r²SCAN DFPT Γ-point phonons, permittivity and Born charges with their ground state (8 atoms, 5×5×5 k-mesh, further k-points of its own for the field's response): 19 s on 16 vCPUs (AMD EPYC).", "pydefect, finite-size charge corrections, 12 runs: 2 to 4 s each on 4 vCPUs, summing to 37 s.", "Its runs, timed or not, include those on the perfect crystal, and the semilocal search for the defect's structures."]}}